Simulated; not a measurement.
{"formula": "Bi2MgMnS4Br2", "space_group": "C2/m", "property": "electric field gradients and quadrupole couplings", "method": {"name": "r²SCAN", "program": "dft", "known_error": "In our tests on 74 crystals, none a known magnet or with a U, 83 quadrupole couplings lay typically 10% from the measured ones, but small ones can be far off, and in four salts with nearly degenerate d orbitals Fe's Mössbauer splittings were mostly 1.6 to 3 times too large."}, "notes": ["The gradients are for atoms at rest. Vzz is the tensor's principal value of largest size. A coupling is the size of eQVzz/h, for the isotope's tabulated quadrupole moment Q (Stone, IAEA, INDC(NDS)-0833, 2021, and for Bi arXiv:2503.19488). A site's number counts its element's sites in the structure's order. The gradients are calculated with harder PAW data than usual, which can change the gradients at elements other than Bi by about a tenth.", "Spin–orbit coupling is left out, which can move the gradients at and beside Bi. In our tests it moved some heavy elements' by next to nothing, and Bi's in Bi₂Se₃ by over half.", "The gradients are those of the magnetic state, whose order, uneven filling of the orbitals or slight distortion can give a site a gradient or an asymmetry that the structure's symmetry forbids. Where it makes a site's atoms differ, the largest is given. An NQR line leaves out the hyperfine field of that order, which would split it.", "The remaining notes are on the crystal's structure and ground state.", "A non-collinear magnetic order, of which none was calculated, may be lower.", "Without spin–orbit coupling, the gap in r²SCAN of a compound of Pb, Bi or Po can be far wider than the real one, as it is in PbTe and Bi₂Te₃.", "With spin–orbit coupling a gap in r²SCAN is usually too narrow, so it needn't be nearer the real one than the gap without.", "r²SCAN can choose the wrong magnetic order, or give one to a crystal that really has none."], "caution": "Some of these results are doubtful; see the notes after them.", "structure": {"cell": {"a": 12.723, "b": 3.932, "c": 9.565, "beta": 91.51}, "sites": [["Bi", "4i", 0.2871, 0, 0.6958], ["Mg", "2a", 0, 0, 0], ["Mn", "2c", 0, 0, 0.5], ["S", "4i", 0.0715, 0, 0.2574], ["S", "4i", 0.3629, 0, 0.4463], ["Br", "4i", 0.3662, 0, 0.0624]], "relaxed_in": "r²SCAN", "starting_structure": "a calculated one from the Open Quantum Materials Database"}, "values": {"sites": {"Bi": {"Vzz_1e21_V_per_m2": -31.3, "asymmetry": 0.2, "Vzz_axis": "at 22° to its shortest bond (to S)", "isotope": "209Bi", "quadrupole_coupling_size_MHz": 320, "highest_NQR_line_MHz": 53.1}, "Mg": {"Vzz_1e21_V_per_m2": -0.41, "asymmetry": 0.84, "isotope": "25Mg", "quadrupole_coupling_size_MHz": 1.98, "highest_NQR_line_MHz": 0.537}, "Mn": {"Vzz_1e21_V_per_m2": -3.51, "asymmetry": 0.29, "isotope": "55Mn", "quadrupole_coupling_size_MHz": 28.0, "highest_NQR_line_MHz": 8.27}, "S1": {"Vzz_1e21_V_per_m2": -6.54, "asymmetry": 0.16, "isotope": "33S", "quadrupole_coupling_size_MHz": 11.0, "highest_NQR_line_MHz": 5.51}, "S2": {"Vzz_1e21_V_per_m2": 6.71, "asymmetry": 0.16, "isotope": "33S", "quadrupole_coupling_size_MHz": 11.3, "highest_NQR_line_MHz": 5.65}, "Br": {"Vzz_1e21_V_per_m2": -9.97, "asymmetry": 0.27, "isotope": "79Br", "quadrupole_coupling_size_MHz": 74.4, "highest_NQR_line_MHz": 37.6}}}, "ground_state": {"method": "r²SCAN", "program": "dft", "energy_above_hull_meV_per_atom": 0, "magnetic_order": "antiferromagnetic"}, "notes_on_the_results": {"notes": ["By Löwdin's projections, Bi's p orbital along the axis of Vzz holds 0.78 electrons, and the two across it 0.70 each on average. These counts move charge from anions to cations, so they compare only between sites with like neighbours, and to about 0.03 electron. In our tests an imbalance of under 0.2 electron followed the gradient poorly.", "Where the asymmetry is near 1, Vzz's sign and axis say little."]}, "run_times": {"this_property": ["r²SCAN single point with electric field gradients (20 atoms, 96 k-points, spin-polarised, 800 eV cutoff): 1.7 min on 16 vCPUs (Intel Xeon).", "r²SCAN single point (20 atoms, 96 k-points, spin-polarised): 38 s on 16 vCPUs (AMD EPYC).", "Together these used 37 vCPU-minutes."]}}